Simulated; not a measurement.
{"formula": "BaIrO2", "space_group": "Cmcm", "property": "magnetic ground state among collinear orders", "method": {"name": "r²SCAN", "program": "dft", "known_error": "On oxides and halides that come out as metals without a U in our tests, it told rightly whether a magnet has a net moment or is an antiferromagnet in 25 of 44, and gave moments to 32 of 38 that have no magnetic order. Its competing phases and elements may have used one too. Put on one zero, their energies agreed within 0.13 meV per atom in nine of ten, but about one magnetic run in fifty ended in another state."}, "notes": ["The moments are spins alone, and a site's is that within a sphere whose radius is about 0.4 of its atom's shortest bond.", "The values with spin–orbit coupling rest on a further run, with no atom moved and the spins started along c. All the others leave it out.", "Without a U, r²SCAN can turn an insulating oxide or halide with moments into a metal.", "r²SCAN can give a metal moments that are too large, or that the real one lacks, and can choose the wrong order."], "caution": "Some of these results are doubtful; see the notes after them.", "values": {"magnetic_order": "antiferromagnetic", "kind_of_order_is_decided_in_this_method": false, "net_moment_μB_per_formula_unit": 0.0, "site_moments_μB": {"Ir": [0.18, -0.18], "O": [0.07, -0.07]}, "with_spin_orbit": {"sizes_of_spin_moments_μB": {"Ir": 0.15}}, "without_it_on_the_same_k_points": {"sizes_of_spin_moments_μB": {"Ir": 0.23}}, "list_of_orders": [{"order": "the ground state's order (spins opposed in 3/4 of the Ir–Ir pairs at 5.50 Å)", "energy_meV_per_magnetic_atom": -2.6}, {"order": "spins opposed in all of the Ir–Ir pairs at 5.50 Å", "energy_meV_per_magnetic_atom": -1.0}, {"order": "parallel spins", "energy_meV_per_magnetic_atom": 0}, {"order": "no moments", "energy_meV_per_magnetic_atom": 6.7}]}, "structure": {"cell": {"a": 5.687, "b": 9.411, "c": 5.165}, "sites": [["Ba", "4c", 0, 0.3473, 0.25], ["Ir", "4a", 0, 0, 0], ["O", "8g", 0.2291, 0.0921, 0.25]], "relaxed_in": "r²SCAN", "starting_structure": "a calculated one from the Alexandria database"}, "ground_state": {"method": "r²SCAN", "program": "dft", "energy_above_hull_meV_per_atom": 112}, "notes_on_the_results": {"notes": ["By their coarse meshes of k-points, the list's energies can be several meV off.", "The magnetic order is undecided, since the lowest states are too close to rank with confidence. One of them has a net moment of 0.4 μB per formula unit, and the values are for another. Spins are parallel out to 5.16 Å, and opposed in 3/4 of the Ir–Ir pairs at 5.50 Å and in half at 5.69 Å.", "This is the lowest state found from 11 collinear starts. The list's distances and energies, per Ir, are from rougher runs with fewer k-points, on the structure relaxed from parallel spins. With the full k-points, and relaxed only where that promised a gain, this state lies 1.4 meV per Ir below parallel spins. Relaxing this order promised next to no gain, so its structure is the one to which the parallel start relaxed.", "Spin–orbit coupling takes the ground state's density of states at the Fermi level from 0.23 to 0.35 per eV per atom."]}}